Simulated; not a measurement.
{"formula": "TaRhIrGa", "space_group": "I-4m2", "property": "relaxed structure and formation energy", "method": {"name": "r²SCAN", "program": "dft", "known_error": "On alloys and other crystals with few anions or none in our tests, it missed measured formation enthalpies by 0.05 eV per atom and volumes by 1.5% on average. Its competing phases and elements may have used any of our builds. Put on one zero, their energies agreed within 0.13 meV per atom in nine of ten, but about one magnetic run in fifty ended in another state."}, "notes": ["A learned potential took the relaxation's first steps, and DFT finished it. No distortion of lower symmetry was looked for, except any that an order of spins or orbitals brings, so the crystal may be unstable against one.", "The values with spin–orbit coupling rest on a further run, with no atom moved. All the others leave it out.", "The hull is built from a list of measured and predicted phases of these elements, in the same method. Most of those were relaxed by a learned potential and then loosely by DFT, which in a few left the potential's cell as it was.", "In our tests the cohesive energies of 22 transition metals missed by 0.4 eV per atom on average, and a compound carries its elements' errors in proportion.", "The states at the Fermi level are averaged over about 0.1 eV.", "The formation energy is relative to bcc Ta, fcc Rh, fcc Ir and α-Ga.", "Our list of phases has no other structure of this formula, so none was compared."], "values": {"formation_energy_eV_per_atom": -0.701, "energy_above_hull_meV_per_atom": 0, "cohesive_energy_eV_per_atom": 6.54, "band_gap_eV": 0.0, "states_at_fermi_level_per_eV_per_atom": 0.19, "unenhanced_sommerfeld_coefficient_mJ_per_K2_per_mol_of_atoms": 0.44, "density_g_per_cm3": 15.28, "volume_Å3_per_atom": 14.82, "magnetic_order": "none", "formation_energy_with_spin_orbit_eV_per_atom": -0.7, "band_gap_with_spin_orbit_eV": 0.0, "states_at_fermi_level_with_spin_orbit_per_eV_per_atom": 0.16, "dimensions_of_bonding": 3, "is_polar": false, "nearest_neighbours_Å": {"Rh–Ga": 2.72, "Ta–Ir": 2.72, "Ta–Rh": 2.72}, "neighbours": {"Ta": "4 Rh at 2.72 Å, 4 Ir at 2.72 Å and 4 Ga at 2.84 Å [cuboctahedron]", "Rh": "4 Ta at 2.72 Å, 4 Ga at 2.72 Å and 4 Ir at 2.84 Å [cuboctahedron]", "Ir": "4 Ta at 2.72 Å, 4 Ga at 2.72 Å and 4 Rh at 2.84 Å [cuboctahedron]", "Ga": "4 Rh at 2.72 Å, 4 Ir at 2.72 Å and 4 Ta at 2.84 Å [cuboctahedron]"}, "lowest_mixture_of_other_formulas": [{"formula": "Rh2TaGa", "space_group": "I4/mmm", "share_of_atoms": 0.333, "formation_energy_eV_per_atom": -0.717, "structure_is_from": "OQMD"}, {"formula": "TaIr2", "space_group": "I4_1/amd", "share_of_atoms": 0.25, "formation_energy_eV_per_atom": -0.723, "structure_is_from": "our own calculations"}, {"formula": "TaIrGa", "space_group": "P-62m", "share_of_atoms": 0.25, "formation_energy_eV_per_atom": -0.614, "structure_is_from": "OQMD"}, {"formula": "RhGa", "space_group": "Pm-3m", "share_of_atoms": 0.167, "formation_energy_eV_per_atom": -0.727, "structure_is_from": "the Materials Project"}], "energy_above_that_mixture_meV_per_atom": -6}, "structure": {"cell": {"a": 4.016, "c": 7.352}, "sites": [["Ta", "2a", 0, 0, 0], ["Rh", "2c", 0, 0.5, 0.25], ["Ir", "2d", 0, 0.5, 0.75], ["Ga", "2b", 0, 0, 0.5]], "relaxed_in": "r²SCAN", "before_relaxation": {"source": "a calculated one from the Alexandria database", "space_group": "I-4m2", "cell": {"a": 4.046, "c": 7.424}, "sites": [["Ta", "2a", 0, 0, 0], ["Rh", "2c", 0, 0.5, 0.25], ["Ir", "2d", 0, 0.5, 0.75], ["Ga", "2b", 0, 0, 0.5]]}}, "notes_on_the_results": {"notes": ["No lower state came from starting with parallel spins.", "Its electrons could fill whole bands, but these overlap the next by at least 0.72 eV."]}, "run_times": {"relaxation_and_ground_state": ["The learned potential PET-MAD, first guess at the structure, which DFT may not use (4 atoms): 13 s on 4 vCPUs (AMD EPYC).", "r²SCAN single point, 4 runs (4 atoms): from 6 s (144 k-points, spin-polarised) to 10 s (576 k-points, spin-polarised, light settings) on 4 vCPUs (AMD EPYC), summing to 33 s.", "r²SCAN relaxation (4 atoms, 600 k-points, 5 steps): 12 s on 4 vCPUs (AMD EPYC).", "r²SCAN relaxation (4 atoms, 3,456 k-points, 4 steps): 11 s on 16 vCPUs (AMD EPYC).", "r²SCAN single point with band energies (4 atoms, 800 k-points, bands at 301 k-points): 18 s on 4 vCPUs (AMD EPYC).", "r²SCAN single point with density of states (4 atoms, 14×14×14 k-mesh): 19 s on 4 vCPUs (AMD EPYC).", "r²SCAN+SOC single point with density of states (4 atoms, 14×14×14 k-mesh): 20 s on 16 vCPUs (AMD EPYC).", "Together these used 15 vCPU-minutes."]}}